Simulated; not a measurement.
{"formula": "Fe13Si3", "space_group": "Pm-3m", "property": "magnetic ground state among collinear orders", "method": {"name": "r²SCAN", "program": "dft", "known_error": "On metals of V to Ni other than oxides and halides in our tests, it told rightly whether a magnet has a net moment or is an antiferromagnet in 82 of 96, made strong magnets' net moments 14% too large on average, and gave moments to 13 of 22 that have no magnetic order. Its competing phases and elements may have used one too. Put on one zero, their energies agreed within 0.13 meV per atom in nine of ten, but about one magnetic run in fifty ended in another state."}, "notes": ["The moments are spins alone, and a site's is that within a sphere whose radius is about 0.4 of its atom's shortest bond.", "A label such as Fe1 counts that element's sites, in the structure's order.", "Moments that are too large can reverse the polarisation's sign, as they do in iron.", "r²SCAN puts the magnetic metals Cr, Fe and Co too low in energy beside many of their compounds, so one that has been made can seem unstable, most of all where that element is among its competing phases.", "In our tests r²SCAN made most magnetic metals' net moments too large, a few by over half. A weak moment can be several times too large, and even a large one may not be real."], "caution": "Some of these results are doubtful; see the notes after them.", "structure": {"cell": {"a": 5.661}, "sites": [["Fe", "1a", 0, 0, 0], ["Fe", "1b", 0.5, 0.5, 0.5], ["Fe", "3c", 0, 0.5, 0.5], ["Fe", "8g", 0.2505, 0.2505, 0.2505], ["Si", "3d", 0.5, 0, 0]], "relaxed_in": "r²SCAN", "starting_structure": "a calculated one, made by putting other elements into a structure from the Materials Project or the Crystallography Open Database and relaxing it with the learned potential PET-OMat"}, "values": {"magnetic_order": "ferromagnetic", "kind_of_order_is_decided_in_this_method": true, "net_moment_μB_per_formula_unit": 31.18, "magnetisation_T": 2.0, "site_moments_μB": {"Fe1": 2.64, "Fe2": 2.85, "Fe3": 2.66, "Fe4": 2.42, "Si": -0.1}, "spin_polarisation_at_fermi_level_percent": -51, "list_of_orders": [{"order": "parallel spins", "energy_meV_per_magnetic_atom": 0}, {"order": "spins opposed in none of the Fe2–Fe4 pairs at 2.45 Å, none of the Fe3–Fe4 pairs at 2.45 Å and all of the Fe1–Fe4 pairs at 2.46 Å", "energy_meV_per_magnetic_atom": 95}, {"order": "spins opposed in 1/4 of the Fe2–Fe4 pairs at 2.45 Å, 1/4 of the Fe3–Fe4 pairs at 2.45 Å and 1/4 of the Fe1–Fe4 pairs at 2.46 Å", "energy_meV_per_magnetic_atom": 113}, {"order": "spins opposed in all of the Fe2–Fe4 pairs at 2.45 Å, none of the Fe3–Fe4 pairs at 2.45 Å and none of the Fe1–Fe4 pairs at 2.46 Å", "energy_meV_per_magnetic_atom": 123}]}, "ground_state": {"method": "r²SCAN", "program": "dft", "energy_above_hull_meV_per_atom": 17}, "notes_on_the_results": {"notes": ["By their coarse meshes of k-points, the list's energies can be several meV off.", "The polarisation is averaged over about 0.1 eV, and is negative since it favours the minority spin.", "This is the lowest state found from 19 collinear starts. The list's distances and energies, per Fe, are from rougher runs with fewer k-points, on the structure relaxed from parallel spins. With the two compared states relaxed and with the full k-points, the best other state lies 95 meV per Fe higher. The list leaves out further states, from +158 up."]}}